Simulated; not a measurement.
{"formula": "Sn0.929Si0.071O2", "space_group": "P4_2/mnm", "property": "random alloy", "of": {"alloy": "Sn1-xSixO2", "x": 0.071}, "method": {"name": "r²SCAN on a special quasirandom cell of 126 atoms, at 0 K and without the entropy of mixing; the gap is HSE06's without spin–orbit coupling, self-consistent on one k-point, plus what a dense mesh adds in the end members, and with degenerate band edges averaged", "program": "The DFT code, and icet 4.0 for the arrangement", "known_error": "In our tests on 31 oxides and halides of Zn, Cd, Ga, In, Ge, Sn or Sb, HSE06's gap was nearly always narrower than the measured one, by 0.55 eV on average."}, "notes": ["In our tests two codes' mixing energies differed by up to 1.3 meV per atom, which here would be 0.06 eV in the interaction parameter.", "The cell holds only 3 Si atoms, so it is a rough stand-in for a random alloy, above all for the bowing.", "The distances are means over each shared site's 6 nearest atoms.", "Our list of phases has no other structure of this formula, so none was compared."], "structure": {"cell": {"a": 4.722, "c": 3.163}, "sites": [[{"Sn": 0.929, "Si": 0.071}, "2a", 0, 0, 0], ["O", "4f", 0.3061, 0.3061, 0]], "relaxed_in": "r²SCAN", "starting_structure": "one between the relaxed SnO2 and SiO2, both begun in the structure of SnO2, which is a measured one from the Crystallography Open Database"}, "values": {"band_gap_eV": 2.85, "band_gap_with_spin_orbit_eV": 2.86, "gap_type": "direct", "valence_top_at": "Γ", "conduction_bottom_at": "Γ", "bowing_at_this_x_eV": 5.12, "end_members_gaps_in_this_structure_eV": {"SnO2": 2.84, "SiO2": 7.66}, "mixing_energy_meV_per_atom": 29.8, "interaction_parameter_eV_per_shared_site": 1.348, "formation_energy_eV_per_atom": -1.911, "density_g_per_cm3": 6.79, "volume_Å3_per_atom": 11.76, "volume_above_vegards_law_percent": 0.1, "mean_nearest_neighbour_distances_Å": {"Sn–O": 2.06, "Si–O": 1.85}}, "ground_state": {"method": "r²SCAN", "program": "dft", "energy_above_hull_meV_per_atom": 40}, "notes_on_the_results": {"notes": ["Among measured and predicted phases the hull is of SnO2 (P4_2/mnm) and SiO2 (P3_221), and lies 10 meV per atom below the end members in this structure, from which the mixing energy is taken.", "The structure is the supercell's average, in SnO2's symmetry, and the atoms lie up to 0.28 Å from its sites. A learned potential took the relaxation's first steps, and DFT finished it.", "The formation energy is relative to diamond Si, grey Sn and O₂ molecules."]}, "run_times": {"this_property": ["r²SCAN single point, 7 runs (6 atoms): from 4 s (72 k-points) to 11 s (168 k-points) on 4 vCPUs, summing to 48 s.", "r²SCAN relaxation, 2 runs (6 atoms, 5 steps): 5 s (175 k-points) and 6 s (180 k-points) on 4 vCPUs.", "r²SCAN relaxation (126 atoms, 2×2×2 k-mesh, 5 steps): 93 s on 16 vCPUs (AMD EPYC).", "r²SCAN single point with band energies, 6 runs (6 atoms): from 4 s (175 k-points, bands at 3 k-points) to 9 s (175 k-points, bands at 93 k-points) on 4 vCPUs, summing to 33 s.", "r²SCAN single point with band energies (126 atoms, 1 k-point, bands at 1 k-point): 19 s on 16 vCPUs (AMD EPYC).", "r²SCAN+SOC single point with band energies, 3 runs (6 atoms): from 6 s (72 k-points, bands at 9 k-points) to 13 s (21 k-points, bands at 1 k-point) on 4 vCPUs, summing to 29 s.", "The learned potential PET-MAD, first guess at the structure, which DFT may not use (6 atoms): 26 s on 4 vCPUs (AMD EPYC).", "The learned potential PET-MAD, relaxations of the shaken end members, with the choice of their supercell (126 atoms): 46 s on 4 vCPUs (AMD EPYC).", "HSE06 single point with band energies, 4 runs (6 atoms, bands at 1 k-point): from 8 s to 12 s (both of those: 21 k-points) on 16 vCPUs (AMD EPYC), summing to 41 s.", "icet and the learned potential PET-MAD, search for a special quasirandom structure, and its relaxation to start DFT from (126 atoms): 99 s on 4 vCPUs (AMD EPYC).", "HSE06 single point with unfolded bands (126 atoms, 1 k-point, bands at 1 k-point): 40 min on 16 vCPUs (AMD EPYC).", "Together these used 12 vCPU-hours.", "Of these, the runs added for a random alloy's supercell (methods run: r²SCAN, a learned potential, HSE06, r²SCAN+SOC) used 12 vCPU-hours.", "A calculation may also rest on runs that weren't added for it.", "Its runs, timed or not, include those on its pure end members."]}}